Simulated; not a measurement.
{"formula": "Sc4Zr2Ge3C3", "space_group": "C2/c", "property": "relaxed structure and formation energy", "method": {"name": "r²SCAN", "program": "dft", "known_error": "On alloys and other crystals with few anions or none in our tests, it missed measured formation enthalpies by 0.05 eV per atom and volumes by 1.5% on average. Its competing phases and elements may have used any of our builds. Put on one zero, their energies agreed within 0.13 meV per atom in nine of ten, but about one magnetic run in fifty ended in another state."}, "notes": ["The hull is built from a list of measured and predicted phases of these elements, in the same method. Most of those were relaxed by a learned potential and then loosely by DFT, which in a few left the potential's cell as it was.", "In our tests the cohesive energies of 22 transition metals missed by 0.4 eV per atom on average, and a compound carries its elements' errors in proportion.", "The states at the Fermi level are averaged over about 0.1 eV.", "A label such as Sc1 counts that element's sites, in the structure's order.", "Our list of phases has no other structure of this formula, so none was compared."], "values": {"formation_energy_eV_per_atom": -0.826, "energy_above_hull_meV_per_atom": 66, "cohesive_energy_eV_per_atom": 5.99, "band_gap_eV": 0.0, "states_at_fermi_level_per_eV_per_atom": 0.36, "unenhanced_sommerfeld_coefficient_mJ_per_K2_per_mol_of_atoms": 0.84, "density_g_per_cm3": 5.1, "volume_Å3_per_atom": 16.73, "magnetic_order": "none", "dimensions_of_bonding": 3, "is_polar": false, "nearest_neighbours_Å": {"Zr–C": 2.24, "Sc–C": 2.29, "Ge–Ge": 2.8}, "neighbours": {"Sc1 and Sc2": "3 C at 2.29 to 2.36 Å, 3 Ge at 2.82 to 3.15 Å, 4 Zr at 3.15 to 3.42 Å and 5 Sc at 3.15 to 3.38 Å", "Zr": "3 C (1 at 2.24 and 2 at 2.28 Å), 3 Ge (2 at 2.87 and 1 at 3.09 Å), 8 Sc at 3.15 to 3.42 Å and 1 Zr at 3.16 Å", "Ge1 and Ge2": "2 Ge at 2.80 to 2.82 Å, 4 Sc at 2.82 to 3.15 Å and 2 Zr at 2.87 to 3.09 Å", "C1": "2 Zr at 2.28 Å and 4 Sc (2 at 2.30 and 2 at 2.31 Å) [CZr₂Sc₄ octahedron, angles 86 to 94°]", "C2": "2 Zr at 2.24 and 2.28 Å and 4 Sc at 2.29 to 2.36 Å [CZr₂Sc₄ octahedron, angles 85 to 96°]"}, "lowest_mixture_of_other_formulas": [{"formula": "ZrC", "space_group": "Fm-3m", "share_of_atoms": 0.333, "formation_energy_eV_per_atom": -1.003, "structure_is_from": "the Materials Project"}, {"formula": "ScGe", "space_group": "Cmcm", "share_of_atoms": 0.333, "formation_energy_eV_per_atom": -0.895, "structure_is_from": "the Materials Project"}, {"formula": "Sc4Ge2C", "space_group": "I4/mmm", "share_of_atoms": 0.292, "formation_energy_eV_per_atom": -0.89, "structure_is_from": "OQMD"}, {"formula": "C", "share_of_atoms": 0.042}], "energy_above_that_mixture_meV_per_atom": 66}, "structure": {"cell": {"a": 10.077, "b": 5.79, "c": 14.168, "beta": 103.76}, "sites": [["Sc", "8f", 0.1154, 0.0774, 0.0911], ["Sc", "8f", 0.2203, 0.083, 0.409], ["Zr", "8f", 0.0543, 0.4114, 0.9104], ["Ge", "4e", 0, 0.962, 0.25], ["Ge", "8f", 0.1386, 0.3844, 0.2495], ["C", "4c", 0.25, 0.25, 0], ["C", "8f", 0.0811, 0.2596, 0.5011]], "relaxed_in": "r²SCAN", "before_relaxation": {"source": "a calculated one from the Open Quantum Materials Database", "space_group": "C2/c", "cell": {"a": 9.982, "b": 5.766, "c": 14.317, "beta": 103.48}, "sites": [["Sc", "8f", 0.1134, 0.0803, 0.0903], ["Sc", "8f", 0.2188, 0.0845, 0.4097], ["Zr", "8f", 0.0547, 0.4154, 0.9103], ["Ge", "4e", 0, 0.9195, 0.25], ["Ge", "8f", 0.1657, 0.4116, 0.2494], ["C", "4c", 0.25, 0.25, 0], ["C", "8f", 0.081, 0.2572, 0.5]]}}, "notes_on_the_results": {"notes": ["DFT reaches this structure both by itself and after a learned potential has taken the relaxation's first steps. No distortion of lower symmetry was looked for, except any that an order of spins or orbitals brings, so the crystal may be unstable against one.", "Through its 3 C, each Sc shares edges with 2 Sc and 1 Zr, and corners with 5 Sc (Sc–C–Sc 92 to 180°) and 4 Zr. Through its 3 C, Zr shares edges with 2 Sc and 1 Zr, and corners with 8 Sc and 1 Zr (Zr–C–Zr 180°). That count leaves out Ge.", "The formation energy is relative to hcp Sc (ferromagnetic in r²SCAN, unlike the real metal; the moments lower that metal by about 40 meV per Sc atom), ω-Zr (lower in r²SCAN than its usual form), diamond Ge and graphite.", "No lower state came from starting with parallel spins."]}, "run_times": {"relaxation_and_ground_state": ["The learned potential PET-MAD, first guess at the structure, which DFT may not use (24 atoms): 10 s on 4 vCPUs (Intel Xeon).", "r²SCAN single point, 5 runs (24 atoms): from 13 s (30 k-points, spin-polarised) to 45 s (100 k-points, spin-polarised, light settings) on 16 vCPUs (Intel Xeon), summing to 2.4 min.", "r²SCAN single point (24 atoms, 24 k-points, spin-polarised): 57 s on 4 vCPUs (Intel Xeon).", "r²SCAN relaxation, 2 runs (24 atoms): 34 s (42 k-points, 8 steps) and 36 s (120 k-points, 5 steps) on 16 vCPUs (Intel Xeon).", "r²SCAN single point with band energies (24 atoms, 120 k-points, bands at 164 k-points): 61 s on 16 vCPUs (Intel Xeon).", "Together these used 78 vCPU-minutes."]}}